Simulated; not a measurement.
{"formula": "Rb3NiF7", "space_group": "P4/mbm", "property": "band gap under pressure", "method": {"name": "r²SCAN+U (U = 2.4 eV on Ni), from cells of slightly less and more volume with the shape and atoms relaxed, at 0 K", "program": "dft", "known_error": "In our tests of r²SCAN on nine mostly stiff crystals without moments, the gap's dE/d ln V was on average 1.0 eV from the measured one and its dE/dP 7 meV per GPa, though a soft crystal's error per GPa can be many times that."}, "notes": ["The remaining notes are on the crystal's structure and ground state.", "In a compound of low-spin Fe, Co or Ni without moments, the gap in r²SCAN+U can be too wide as well as too narrow."], "caution": "Some of these results are doubtful; see the notes after them.", "structure": {"cell": {"a": 7.924, "c": 5.847}, "sites": [["Rb", "2a", 0, 0, 0], ["Rb", "4h", 0.189, 0.689, 0.5], ["Ni", "2d", 0, 0.5, 0], ["F", "2b", 0, 0, 0.5], ["F", "4g", 0.1585, 0.6585, 0], ["F", "8k", 0.3888, 0.8888, 0.2167]], "relaxed_in": "r²SCAN+U (U = 2.4 eV on Ni)", "starting_structure": "a measured one from the Crystallography Open Database"}, "values": {"gap_slope_with_pressure_meV_per_GPa": -8.2, "gap_slope_with_log_volume_eV": 0.25, "least_direct_gap_slope_with_log_volume_eV": 0.24, "hydrostatic_bulk_modulus_GPa": 30.8}, "ground_state": {"method": "r²SCAN+U", "program": "dft", "energy_above_hull_meV_per_atom": 4, "band_gap_eV": 1.34, "magnetic_order": "none"}, "notes_on_the_results": {"notes": ["With 2% less and more volume (steps of 0.02 in ln V), and the shape and atoms relaxed, the pressure changes by +0.65 and −0.58 GPa, which is a bulk modulus of 30.8 GPa. Each 1% of volume changes a by 0.40% and c by 0.21%.", "The r²SCAN+U gap changes by −5 meV when squeezed and by +5 meV when stretched, so dE/d ln V is 0.25 eV and dE/dP is −8.2 meV per GPa.", "The least direct gap changes by −5 meV when squeezed and by +5 meV when stretched, so its dE/d ln V is 0.24 eV and its dE/dP is −7.8 meV per GPa.", "A slope of under 1 eV in the volume is within the method's error, so even its sign is unsure."]}, "run_times": {"this_property": ["r²SCAN+U relaxation in a fixed cell, 5 runs (22 atoms, 175 k-points): from 9 s (1 step) to 26 s (3 steps) on 16 vCPUs (Intel Xeon), summing to 90 s.", "r²SCAN+U single point with band energies, 3 runs (22 atoms, 175 k-points, bands at 22 k-points): 10 to 16 s each on 16 vCPUs (Intel Xeon), summing to 39 s.", "Together these used 34 vCPU-minutes."]}}